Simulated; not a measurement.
{"formula": "Na2Cu2US4", "space_group": "C2/m", "property": "relaxed structure and formation energy", "method": {"name": "r²SCAN", "program": "dft", "known_error": "On compounds of Pa to Cm in our tests, with or without rVV10, it missed over 50 measured formation enthalpies by 0.07 to 0.08 eV per atom and 147 volumes by 2.2% on average. Its competing phases and elements may have used any of our builds. Put on one zero, their energies agreed within 0.13 meV per atom in nine of ten, but about one magnetic run in fifty ended in another state."}, "notes": ["A learned potential took the relaxation's first steps, and DFT finished it. No distortion of lower symmetry was looked for, except any that an order of spins or orbitals brings, so the crystal may be unstable against one.", "The values with spin–orbit coupling rest on a further run, with no atom moved and the spins started along c. All the others leave it out. With Pa to Cm we haven't tested the coupling's effect on the formation energy against measurement, and it can differ much between functionals and between programs.", "The hull is built from a list of measured and predicted phases of these elements, in the same method. Most of those were relaxed by a learned potential and then loosely by DFT, which in a few left the potential's cell as it was.", "In our tests the cohesive energies of 22 transition metals missed by 0.4 eV per atom on average, and a compound carries its elements' errors in proportion.", "In our tests the cohesive energies of Th to Cm missed by up to 1 eV per atom.", "A label such as S1 counts that element's sites, in the structure's order.", "The formation energy is relative to bcc Na, fcc Cu, α-U and orthorhombic S₈.", "Our list of phases has no other structure of this formula, so none was compared.", "A partly filled 5f shell has several states in r²SCAN, and a calculation can end in one that is up to 0.1 eV per atom above the lowest, with another gap and another ranking of the magnetic orders.", "The moments on uranium are the spins alone, without the orbital moment, which opposes the spin and is usually as large or larger. The real moments on uranium, and their order, may be quite different, or they may vanish.", "Uranium has no stable isotope, so this crystal is radioactive.", "Its gap is called direct or indirect in the zone of the magnetic cell, which is twice as large as the crystal's primitive cell and folds its bands. r²SCAN puts the filled 5f levels of uranium too high and the empty ones too low, so the real gap may be much wider than r²SCAN's.", "With spin–orbit coupling a gap in r²SCAN is usually too narrow, so it needn't be nearer the real one than the gap without.", "r²SCAN can choose the wrong magnetic order, or give one to a crystal that really has none."], "caution": "Some of these results are doubtful; see the notes after them.", "structure": {"cell": {"a": 14.068, "b": 3.875, "c": 7.25, "beta": 114.23}, "sites": [["Na", "4i", 0.1338, 0, 0.5652], ["Cu", "4i", 0.3166, 0, 0.0119], ["U", "2a", 0, 0, 0], ["S", "4i", 0.2101, 0, 0.1964], ["S", "4i", 0.4864, 0, 0.252]], "relaxed_in": "r²SCAN", "before_relaxation": {"source": "a calculated one from the Alexandria database", "space_group": "C2/m", "cell": {"a": 14.094, "b": 3.851, "c": 7.22, "beta": 113}, "sites": [["Na", "4i", 0.1344, 0, 0.5657], ["Cu", "4i", 0.3175, 0, 0.0108], ["U", "2a", 0, 0, 0], ["S", "4i", 0.2075, 0, 0.198], ["S", "4i", 0.4846, 0, 0.2513]]}}, "values": {"formation_energy_eV_per_atom": -1.224, "energy_above_hull_meV_per_atom": 8, "cohesive_energy_eV_per_atom": 4.25, "band_gap_eV": 0.52, "gap_is_direct": false, "least_direct_gap_eV": 0.57, "density_g_per_cm3": 4.97, "volume_Å3_per_atom": 20.02, "magnetic_order": "antiferromagnetic", "kind_of_order_is_decided_in_this_method": false, "net_moment_μB_per_formula_unit": 0.0, "formation_energy_with_spin_orbit_eV_per_atom": -1.224, "band_gap_with_spin_orbit_eV": 0.35, "dimensions_of_bonding": 3, "is_polar": false, "nearest_neighbours_Å": {"Cu–S": 2.31, "U–S": 2.7, "Na–S": 2.91}, "neighbours": {"Na": "7 S at 2.91 to 3.26 Å and 1 Cu at 3.20 Å", "Cu": "4 S (1 at 2.31, 1 at 2.38 and 2 at 2.39 Å), 2 Cu at 2.65 Å, 1 Na at 3.20 Å and 2 U at 3.26 Å [CuS₄ tetrahedron, angles 106 to 113°]", "U": "6 S (2 at 2.70 and 4 at 2.72 Å) and 4 Cu at 3.26 Å [US₆ octahedron]", "S1": "3 Cu (1 at 2.38 and 2 at 2.39 Å), 1 U at 2.70 Å and 3 Na (2 at 2.91 and 1 at 3.26 Å)", "S2": "1 Cu at 2.31 Å, 2 U at 2.72 Å and 4 Na (2 at 3.06 and 2 at 3.20 Å)"}, "shortest_distances_of_other_pairs_Å": {"Na–Na": 3.49, "Na–U": 3.74, "U–U": 3.88}, "lowest_mixture_of_other_formulas": [{"formula": "Na2Cu3US5", "space_group": "Cmcm", "share_of_atoms": 0.611, "formation_energy_eV_per_atom": -1.079, "structure_is_by_analogy": true}, {"formula": "Na2US3", "space_group": "C2/m", "share_of_atoms": 0.333, "formation_energy_eV_per_atom": -1.719, "structure_is_from": "the Materials Project"}, {"formula": "Cu", "share_of_atoms": 0.056}], "energy_above_that_mixture_meV_per_atom": 8}, "notes_on_the_results": {"notes": ["Through its 7 S, Na shares faces with 3 Na and 1 U, edges with 4 Na, 3 Cu and 1 U, and corners with 7 Cu and 6 U. Through its 4 S, Cu shares edges with 3 Na, 2 Cu and 2 U, and corners with 7 Na, 2 Cu (Cu–S–Cu 108°) and 1 U. Through its 6 S, U shares faces with 2 Na, edges with 2 Na, 4 Cu and 2 U, and corners with 12 Na and 2 Cu.", "The magnetic order is undecided, since the lowest states are too close to rank with confidence.", "The gap depends on the order: in r²SCAN and on the same k-points, another state, with a net moment of 2.0 μB per formula unit, has a gap that is 0.19 eV narrower.", "Spin–orbit coupling changes the gap by at most a third, and on average narrows the direct gaps by under a third of the least one, so the bands are taken not to be inverted by it."]}, "run_times": {"relaxation_and_ground_state": ["The learned potential PET-OMat, first guess at the structure, which DFT may not use (9 atoms): 8 s on 4 vCPUs (Intel Xeon).", "r²SCAN single point, 9 runs: from 13 s (9 atoms, 80 k-points, light settings) to 94 s (18 atoms, 40 k-points, spin-polarised, light settings) on 4 vCPUs (Intel Xeon), summing to 7.2 min.", "r²SCAN single point, 10 runs (spin-polarised): from 14 s (9 atoms, 200 k-points) to 90 s (36 atoms, 40 k-points, light settings) on 16 vCPUs, summing to 5.7 min.", "r²SCAN relaxation (9 atoms, 108 k-points, spin-polarised, 8 steps): 2.4 min on 16 vCPUs (Intel Xeon).", "r²SCAN single point with band energies, 3 runs (18 atoms, spin-polarised): from 28 s (40 k-points, bands at 9 k-points) to 2.1 min (120 k-points, bands at 133 k-points) on 16 vCPUs (Intel Xeon), summing to 3.1 min.", "r²SCAN+SOC single point with band energies, 2 runs (18 atoms, 40 k-points): 25 s (bands at 9 k-points) and 76 s (with a search for the band edges over many further k-points) on 16 vCPUs.", "Together these used 3.9 vCPU-hours."]}}